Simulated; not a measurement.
{"formula": "EuCd2P2", "space_group": "P-3m1", "property": "relaxed structure and ground state", "method": {"name": "vdW-DF3-opt2", "program": "VASP 6.6.1", "in_general": "The crystal is relaxed with density functional theory in VASP, a plane-wave PAW code, using vdW-DF3-opt2, a nonlocal van der Waals functional, with spin. DFT starts from a learned potential's guess (PET-MAD or PET-OMat) where that lies near the starting structure, and from the starting structure too where the guess goes far. A few collinear magnetic orders are tried wherever a moment survives, and the relaxation keeps the starting symmetry unless such an order lowers it. All this is at 0 K, for perfectly ordered crystals, without zero-point energy, spin–orbit coupling or a Hubbard U. VASP gives the energies, forces and stresses, and our own optimiser moves the atoms and the cell, with the stress corrected for the finite cutoff."}, "caution": "Some of these results are doubtful; see the notes after them.", "structure": {"cell": {"a": 4.322, "c": 6.976}, "sites": [["Eu", "1a", 0, 0, 0], ["Cd", "2d", "1/3", "2/3", 0.3608], ["P", "2d", "1/3", "2/3", 0.7593]], "relaxed_in": "vdW-DF3-opt2", "starting_structure": "a calculated one from the Materials Project", "before_relaxation": {"space_group": "P-3m1", "cell": {"a": 4.34, "c": 7.133}, "sites": [["Eu", "1a", 0, 0, 0], ["Cd", "2d", "1/3", "2/3", 0.3616], ["P", "2d", "1/3", "2/3", 0.753]]}}, "values": {"volume_Å3_per_atom": 22.57, "density_g_per_cm3": 6.46, "formation_energy_eV_per_atom": -0.642, "band_gap_eV": 0.0, "magnetic_order": "ferromagnetic", "net_spin_moment_μB_per_formula_unit": 6.99, "largest_atomic_spin_moment_μB": 6.74}, "notes_on_the_results": {"notes": ["Relaxed EuCd₂P₂: space group P-3m1, 5 atoms in the primitive cell, 22.57 Å³ per atom, 6.46 g/cm³", "Neighbours: Eu has 6 P at 3.01 Å and 6 Cd at 3.54 Å [EuP₆ octahedron]. Cd has 4 P (3 at 2.63 and 1 at 2.78 Å), 3 Cd at 3.16 Å and 3 Eu at 3.54 Å [CdP₄ tetrahedron]. P has 4 Cd (3 at 2.63 and 1 at 2.78 Å) and 3 Eu at 3.01 Å.", "Formation energy: −0.642 eV per atom, from bcc Eu (space group Im-3m, antiferromagnetic in vdW-DF3-opt2), hcp Cd (space group P6_3/mmc) and black P (space group Cmce; measured enthalpies usually start from red P or else from white P, which lies higher).", "Magnetism: undecided, since the lowest states are too close to rank with confidence. One has opposed spins and no net moment, and the results here are for another, which is ferromagnetic, with a net moment of 6.99 μB per formula unit (μ₀M = 0.722 T). The moments within atomic spheres, whose radii are about 0.4 of each atom's shortest bond and so grow with it, are Eu 6.74 μB.", "This is the lowest state found from seven collinear starts. On the structure relaxed from parallel spins, rougher runs with fewer k-points give the states these energies in meV per Eu, by the share of Eu–Eu pairs that are opposed: parallel, 0; none at 4.32 Å, all at 6.98 Å and none at 7.49 Å, +4.3; 1/3 at 4.32 Å, none at 6.98 Å and 2/3 at 7.49 Å, +10.7; 2/3 at 4.32 Å, all at 6.98 Å and 2/3 at 7.49 Å, +15.8. With the full k-points, and relaxed only where that promised a gain, the best other state lies 4.0 meV per Eu higher. The list leaves out further states, from +16.5 up.", "Band gap (vdW-DF3-opt2): none, as the valence and conduction bands overlap, by at least 0.19 eV. The density of states at the Fermi level, averaged over about 0.1 eV, is 0.11 per eV per atom. Its spin polarisation is 82%, in favour of the majority spin. It isn't a half-metal: the minority spin has a gap of 0.95 eV, but the Fermi level lies 0.12 eV above it. But vdW-DF3-opt2 puts europium's filled 4f states too high, which often closes a gap, and makes what is said of the two spins unreliable. The electrons here nearly fill whole bands, so the real crystal may well be a semiconductor."], "on_the_method": {"caveats": ["The density of states at the Fermi level, averaged over about 0.1 eV, is 0.11 per eV per atom. Its spin polarisation is 82%, in favour of the majority spin. It isn't a half-metal: the minority spin has a gap of 0.95 eV, but the Fermi level lies 0.12 eV above it. But vdW-DF3-opt2 puts europium's filled 4f states too high, which often closes a gap, and makes what is said of the two spins unreliable."]}}, "run_times": {"this_calculation": ["VASP, vdW-DF3-opt2 single point, 8 runs (spin-polarised): from 41 s (5 atoms, 75 k-points, light settings) to 4.5 min (10 atoms, 144 k-points, light settings) on 16 vCPUs, summing to 16 min.", "VASP, vdW-DF3-opt2 single point, 3 runs (20 atoms, 72 k-points, spin-polarised, light settings): 4.3 to 5.8 min each on 32 vCPUs (Intel Xeon), summing to 14 min.", "The learned potential PET-OMat, finite-difference Hessian to precondition DFT's relaxation (5 atoms): 11 s on 4 vCPUs (AMD EPYC).", "VASP, vdW-DF3-opt2 relaxation (5 atoms, 240 k-points, spin-polarised, 3 steps): 3.4 min on 16 vCPUs (Intel Xeon).", "VASP, vdW-DF3-opt2 single point with band energies (5 atoms, 450 k-points, bands at 570 k-points, spin-polarised): 5.8 min on 16 vCPUs (Intel Xeon).", "Together these used 14 vCPU-hours."]}}